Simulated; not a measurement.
{"subject": "Segregation of Ta in place of Cu to the Σ5 (310)[001] symmetric tilt boundary of CuAl2 (θ phase)", "series": ["Guests in place of Cu at the Σ5 (310)[001] symmetric tilt boundary of CuAl2 (θ phase), in which the guest changes", "Ta in place of Cu at the grain boundaries of CuAl2 (θ phase), in which the boundary changes"], "method": "Plane-wave PAW r²SCAN, at a cutoff of 450 eV, with no spin–orbit coupling, zero-point energy or entropy. The periodic cell has 168 sites and one guest for every 0.91 nm² of the boundary, 9.6 Å from its images. Its size is fixed, and its second boundary, whose atoms are held, is 13.4 Å away. The learned potential PET-MAD proposed forms at the boundary from 24 starts. r²SCAN relaxed 4 of those forms, mostly the likeliest to be lowest. The perfect crystal, in a cell of 96 sites, was searched likewise. Throughout, the perfect crystal included, the guest replaces one Cu atom. It may prefer another sort of site, which isn't compared here. A guest beside a vacancy wasn't tried, and a large one may lie lower there. Relaxations ran to 0.015 eV/Å, looser than the program's default, on 4 k-points with a Gaussian smearing of 0.25 eV. Each energy is a single point on 23 k-points, at a smearing of 0.15 eV, with a search for lower electronic states, extrapolated to no smearing. In those the program solves a few k-points and interpolates to the rest, which isn't its default, and the search's trials take a coarser mesh. The other cells' meshes are about as dense. The other methods are such single points on r²SCAN's lowest structures, scaled to their own volume of CuAl2: PBEsol (360 eV, lengths × 1.0011) and RPBE (360 eV, lengths × 1.0199). Neighbours are an element's atoms up to 1.25 times as far as its nearest. A Bader charge is left out where the program warned that the basins are ill-defined. A segregation energy is a form's energy less that of the guest's lowest form in the perfect crystal, so a negative one means that the boundary binds it. Whether the guest would dissolve or precipitate isn't tested.", "known_errors": "In our tests on 6 cases in conducting compounds, twice the area moved the lowest segregation energy by 0.03 eV on average (3% of the mean size, and at most 0.05 eV), and the change in the work of separation by 0.02 eV on average (2% of the mean size, and at most 0.03 eV). Harder searches on other potentials found a form over 0.05 eV lower, in the bulk or at the boundary, in 1 of 20 random cases, and on the faces in 1 of 20. The wider cells were of NiAl, RuAl and TiN, the searches were in those, ZrN and TaN, and neither had a silicide or an antisite.", "lab_check": "Too few measurements could be compared to pass or fail our segregation energies in conducting compounds. Against the only one, a loosely measured free energy in NiAl, r²SCAN bound the guest too strongly, by 438% of the measured size.", "clean_boundary": {"method": "r²SCAN", "crystal": "θ phase", "sigma": 5, "disorientation_deg": 36.87, "energy_J_m2": 0.273, "excess_volume_A": 0.07, "work_of_separation_J_m2": 2.49, "roomiest_hole_radius_A": 1.96, "roomiest_hole_radius_in_the_bulk_A": 1.85, "repeat_in_coincidence_cells": 1, "found_by": "A search of 829 trials on interatomic potentials, ranked by the learned PET-MAD, varied the grains' slide, the boundary's number of atoms and its repeat, at the crystal's composition. r²SCAN relaxed the lowest candidates, and this is the lowest of those that ended soundly, or the simplest that ties with it."}, "doubts": ["Some of these results are doubtful; see the notes after them."], "in_the_perfect_crystal": [{"form": "in place of Cu", "r²SCAN": {"site_without_the_guest": {"neighbours": "2 Cu at a mean 2.40 Å and 8 Al at a mean 2.56 Å", "Voronoi_volume_A3": 12.1}, "guest_to_neighbours_A": {"Cu": [2.46, 2.46], "Al": [2.67, 2.67, 2.67, 2.67, 2.67, 2.67, 2.67, 2.68]}, "guest_Voronoi_volume_A3": 13.7, "largest_move_of_the_host_A": 0.13, "guest_Bader_charge_e": -1.42}}], "at_the_boundary": [{"form": "in place of Cu, 2.5 Å from the plane", "such_places_per_nm2": 4.39, "note": "The guest has moved to a site of the host's other element, or that element has taken its own, so this is more than one defect.", "r²SCAN": {"site_without_the_guest": {"neighbours": "2 Cu at a mean 2.40 Å and 8 Al at a mean 2.57 Å", "Voronoi_volume_A3": 12.3}, "guest_off_that_site_A": 2.98, "guest_to_neighbours_A": {"Al": [2.62, 2.81, 2.82, 2.82, 2.84, 2.84, 2.87, 2.91, 3.02], "Cu": [2.88, 2.91, 2.93, 3.54, 3.56, 3.59]}, "guest_Voronoi_volume_A3": 16.6, "largest_move_of_the_host_A": 2.3, "segregation_energy_eV": -1.26}}, {"form": "in place of Cu, 1.6 Å from the plane", "such_places_per_nm2": 8.78, "r²SCAN": {"site_without_the_guest": {"neighbours": "2 Cu at a mean 2.40 Å and 8 Al at a mean 2.57 Å", "Voronoi_volume_A3": 12.3}, "guest_off_that_site_A": 0.69, "guest_to_neighbours_A": {"Cu": [2.59, 2.9], "Al": [2.67, 2.67, 2.72, 2.77, 2.78, 2.83, 2.91, 2.94, 2.95, 3.21]}, "guest_Voronoi_volume_A3": 16.1, "largest_move_of_the_host_A": 2.4, "segregation_energy_eV": -0.64}}, {"form": "in place of Cu, on the plane", "such_places_per_nm2": 4.39, "r²SCAN": {"site_without_the_guest": {"neighbours": "2 Cu at a mean 2.40 Å and 8 Al at a mean 2.57 Å", "Voronoi_volume_A3": 12.3}, "guest_off_that_site_A": 0.32, "guest_to_neighbours_A": {"Cu": [2.48, 2.48], "Al": [2.7, 2.7, 2.7, 2.71, 2.73, 2.74, 2.78, 2.78, 2.9]}, "guest_Voronoi_volume_A3": 14.4, "largest_move_of_the_host_A": 1.18, "guest_Bader_charge_e": -1.01, "segregation_energy_eV": -0.31}}], "lowest_form": {"segregation_energy_eV": {"r²SCAN": -0.64, "PBEsol": -0.39, "RPBE": -0.45}, "agreement": "The methods agree on the sign. In r²SCAN, PBEsol and RPBE the boundary binds the guest. They span 0.25 eV, or 39% of the largest."}, "cohesion": {"method": "The cell is parted at a cut whose work is within 3% of the least that was found for the clean boundary, by 13 Å of vacuum, with a dipole correction, and relaxed. The change in the work of separation is the guest's energy on the faces less that in its lowest form at the boundary (Rice and Wang's measure), so a positive one strengthens it and a negative one embrittles it. This is ideal brittle parting, with no plasticity, and it matters only as far as the guest gathers there. r²SCAN relaxed 4 of the potential's forms on the faces.", "lab_check": "Too few measurements could be compared to pass or fail our changes to cohesion in conducting compounds. r²SCAN had the right sign for 0 of 2 guests that mechanical tests find to strengthen NiAl's boundaries, or for 2 of 2 with the guest left where the cut finds it. No other compound was checked.", "doubts": ["Some of these results are doubtful; see the notes after them."], "with_the_guest_in_its_lowest_form_on_or_just_under_either_face": {"form": "in place of Cu, 1.5 Å beneath the outermost plane of a face that ends in Al and Cu", "r²SCAN": {"site_without_the_guest": {"neighbours": "2 Cu at a mean 2.40 Å and 8 Al at a mean 2.55 Å", "Voronoi_volume_A3": 12.1}, "guest_off_that_site_A": 0.72, "guest_to_neighbours_A": {"Cu": [2.5, 2.64], "Al": [2.63, 2.65, 2.69, 2.76, 2.86, 2.86, 2.89, 2.98, 3.03]}, "guest_Voronoi_volume_A3": 16.1, "largest_move_of_the_host_A": 1.41, "change_in_work_function_eV": -0.19, "segregation_energy_eV": -0.76}, "change_in_work_of_separation_eV_per_guest": {"r²SCAN": -0.11, "PBEsol": -0.13, "RPBE": -0.01}, "at_this_coverage": {"r²SCAN": {"J_m2": -0.02, "percent_of_the_clean_work": -0.8}}, "agreement": "In r²SCAN and PBEsol it lowers the work of separation of the boundary. In RPBE the value is within 0.05 eV of zero. They span 0.12 eV, or 92% of the largest."}, "with_the_guest_left_where_that_cut_finds_it": "the same form", "notes_on_the_results": {"doubts": ["A form that counts on the faces moves three or more of the host's atoms by over 0.6 Å in this narrow cell, so its energy may depend on the coverage. "]}}, "structure": {"about": "The lowest form at the boundary, relaxed in r²SCAN, in Å, from the guest outwards. The boundary is normal to z.", "cell": [[9.599, 0.0, 0.0], [-2.4, 9.489, 0.0], [0.0, 0.0, 26.702]], "atoms": "Ta 0.00 0.00 0.00; Cu 1.10 -2.34 0.00; Al 0.72 1.55 -2.05; Al 0.46 1.56 2.12; Al -2.01 -0.79 1.66; Al -1.81 2.09 0.07; Al 0.70 -1.51 -2.23; Al -1.58 -2.26 -0.64; Cu -2.87 -0.05 -0.38; Al 2.53 -0.50 1.34; Al 0.36 -1.85 2.26; Al -1.57 0.21 -2.49; Al 2.59 1.91 0.01; Cu -0.78 -0.05 3.65; Al 0.60 3.86 -0.64; Cu 1.63 -0.07 3.66; Al 3.11 0.22 -2.54; Al 3.32 -2.20 -0.78; Cu -0.77 3.64 1.75; Cu 4.30 -0.02 -0.32; Cu 1.65 3.72 1.64; Al -1.95 -3.69 1.64; Al -2.07 2.12 3.38; Al -1.73 3.36 -2.46; Cu -0.53 -3.93 -2.22; Cu -0.52 1.89 -4.16; Al 0.66 -0.31 -4.55; Al 0.47 -4.62 -0.01; Al -1.71 -2.23 -3.75; Al -4.00 -1.58 -2.02; Al 2.71 -3.60 1.53; Cu 1.87 -3.84 -2.11; Al -4.10 1.53 -1.90; Al -4.35 1.28 1.63; Cu -3.23 -0.11 3.60; Al 2.89 2.16 3.32; Cu 1.91 1.86 -4.17; Al -1.96 -2.29 3.97; Cu -3.20 3.54 1.67; Al 3.08 3.31 -2.39; Cu -2.92 -3.87 -2.14; Al 2.84 -2.29 3.84; Cu 4.01 -0.09 3.49; Al 3.09 -2.23 -3.74; Cu -2.90 1.83 -4.10; Al 0.47 1.58 5.15; Al 0.42 -4.29 3.28; Al 0.45 -1.65 5.26; Al 5.03 -1.66 1.67; Al 0.48 3.98 3.91; Al 0.69 4.09 -3.83; Al 0.68 -3.59 -4.42; Al -4.34 3.88 -0.62; Al -1.77 0.28 -5.75; Al -4.14 -0.39 -4.37; Al -1.98 0.18 5.86; Cu 4.30 -3.93 -2.20; Cu 4.29 1.86 -4.12; Cu -0.55 -1.98 -6.02; Al 2.87 0.18 5.84; Al 3.10 0.28 -5.76; Cu 1.85 -1.98 -6.00; Al 5.31 -4.07 0.14; Al 0.65 2.14 -6.38; Cu -0.74 -3.90 5.49; Cu -5.59 3.59 1.59; Al -1.75 3.49 -5.69; Cu 1.67 -3.88 5.47; Al -4.36 1.52 5.14; Cu -2.95 -1.97 -5.98; Al -1.93 3.38 5.76; Al -4.13 4.07 -3.85; Al -4.40 3.93 3.91; Al 2.86 3.38 5.72; Al 5.23 -4.09 3.14; Al 3.07 3.50 -5.69; Cu -3.16 -3.88 5.44; Al 5.20 -1.61 5.23; Al 0.62 -0.31 -7.53; Cu 4.25 -1.98 -5.98; Al -1.91 -2.26 7.02; Cu -0.72 1.83 7.37; Al 0.51 -0.40 7.63; Al -1.77 -4.21 -6.27; Cu 1.68 1.85 7.37; Cu 4.06 -3.87 5.42; Al -4.15 2.14 -6.35; Al 2.89 -2.25 7.02; Al 5.49 -3.61 -4.42; Al 3.03 -4.21 -6.26; Al 0.48 4.08 7.11; Cu -3.12 1.84 7.39; Al 0.64 -3.49 -7.66; Al -1.80 1.50 -8.12; Al 0.49 -3.62 7.72; Al -1.79 -1.69 -8.21; Al -4.18 -0.31 -7.51; Cu 4.08 1.84 7.36; Al -4.31 -0.40 7.63; Al 3.01 1.51 -8.12; Cu -0.59 3.76 -7.94; Al 3.02 -1.68 -8.21; Cu 1.82 3.77 -7.95; Al -1.90 0.27 8.99; Al -4.33 4.07 7.11; Cu -2.98 3.77 -7.94; Al 2.91 0.27 8.97; Cu -0.68 -1.96 9.25; Cu 1.72 -1.98 9.25; Al 0.60 2.15 -9.46; Cu -0.64 -0.06 -9.74; Al -1.88 3.46 8.94; Al 0.52 2.13 9.61; Cu 1.81 -0.06 -9.74; Cu -3.08 -1.98 9.25; Al 5.28 -3.61 7.70; Al 5.44 -3.49 -7.65; Al 2.92 3.48 8.93; Cu -2.99 -0.06 -9.74; Cu -5.38 3.76 -7.95; Cu 4.12 -1.97 9.25; Al 0.59 -2.25 -10.09; Al -1.80 -4.07 -9.49; Al -4.19 2.14 -9.46; Al -1.86 -4.21 9.52; Cu 4.16 -0.06 -9.74; Al -4.29 2.12 9.61; Al 3.00 -4.07 -9.49; Al 0.55 -0.31 10.76; Al 2.94 -4.21 9.52; Al -1.81 4.00 -10.21; Al -4.21 -2.25 -10.09; Al 2.99 4.00 -10.21; Al 0.54 -3.50 10.90; Al -4.25 -0.31 10.77; Al -1.83 1.50 11.36; Al -1.85 -1.69 11.46; Al 0.59 0.43 -11.73; Cu -0.65 3.76 11.19; Al 2.97 1.50 11.36; Cu 1.76 3.75 11.19; Al -1.81 -1.41 -11.73; Al 2.95 -1.69 11.46; Al -1.81 1.58 -11.73; Al 2.99 -1.41 -11.73; Cu -3.04 3.75 11.19; Al 2.99 1.58 -11.73; Al 0.59 3.50 -11.73; Cu -0.62 -3.75 -11.73; Cu 1.79 -3.75 -11.73; Al -4.21 0.43 -11.73; Al 5.33 -3.50 10.90; Cu -3.01 -3.75 -11.73; Al 0.57 2.14 12.70; Al -4.21 3.50 -11.73; Cu -5.45 3.76 11.19; Cu 4.18 -3.75 -11.73; Cu -0.64 -0.06 12.99; Cu 1.81 -0.06 12.99; Cu -2.99 -0.06 12.99; Al -1.82 -4.07 12.73; Al 0.59 -2.25 13.33; Al -4.23 2.14 12.70; Cu 4.16 -0.06 12.99; Al 2.98 -4.08 12.73; Al -1.81 4.00 -13.24; Al 2.99 4.00 -13.24; Al -4.21 -2.25 13.33"}, "notes_on_the_results": {"doubts": ["A form at the boundary that relaxed about 0.6 eV lower isn't counted, since in it the guest or a host's atom moved to the other element's site."]}, "run_times": ["relaxations with the learned potential PET-MAD, which propose the guest's sites, 3 runs (96 to 168 atoms): 83 to 268 s each on 16 vCPUs (AMD EPYC).", "r²SCAN relaxation, 16 runs (96 to 168 atoms): 84 to 962 s each on 8 vCPUs (AMD EPYC, AMD EPYC 9755, Intel Xeon).", "r²SCAN single point, with a search for lower electronic states, in the DFT code (96 atoms): 375 s on 8 vCPUs (AMD EPYC).", "r²SCAN single point, with a search for lower electronic states, in the DFT code (96 atoms): 22 s on one H200.", "PBEsol stresses of the perfect crystal, for its lattice, in the DFT code (6 atoms): 51 s on 16 vCPUs (AMD EPYC).", "PBEsol single point, with a search for lower electronic states, in the DFT code, 2 runs (96 atoms): 158 to 348 s each on 8 vCPUs (AMD EPYC, Intel Xeon).", "RPBE stresses of the perfect crystal, for its lattice, in the DFT code (6 atoms): 49 s on 16 vCPUs (AMD EPYC).", "RPBE single point, with a search for lower electronic states, in the DFT code, 2 runs (96 atoms): 138 to 369 s each on 8 vCPUs (AMD EPYC, Intel Xeon).", "r²SCAN single point, with a search for lower electronic states, in the DFT code, 2 runs (168 atoms): 719 to 861 s each on 16 vCPUs (AMD EPYC, Intel Xeon).", "r²SCAN relaxation, in which at least one calculation stopped for want of memory: 459 s on 8 vCPUs (AMD EPYC 9755).", "r²SCAN relaxation, 4 runs (168 atoms): 216 to 1,676 s each on 16 vCPUs (AMD EPYC, Intel Xeon).", "r²SCAN single point, with a search for lower electronic states, in the DFT code, 3 runs (168 atoms): 236 to 403 s each on 32 vCPUs (AMD EPYC, Intel Xeon).", "PBEsol single point, with a search for lower electronic states, in the DFT code, 3 runs (168 atoms): 178 to 584 s each on 16 vCPUs (AMD EPYC, AMD EPYC 9R45, Intel Xeon).", "RPBE single point, with a search for lower electronic states, in the DFT code, 3 runs (168 atoms): 336 to 764 s each on 16 vCPUs (AMD EPYC, Intel Xeon, Intel Xeon 6975P-C).", "r²SCAN relaxation (168 atoms): 20 s on one H100.", "r²SCAN single point, with a search for lower electronic states, in the DFT code (168 atoms): 49 s on one H100.", "PBEsol single point, with a search for lower electronic states, in the DFT code (168 atoms): 25 s on one H100.", "RPBE single point, with a search for lower electronic states, in the DFT code (168 atoms): 27 s on one H100."]}